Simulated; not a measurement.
{"formula": "Zr4RhSi", "space_group": "P4/mcc", "property": "optical response and colour of a metal", "method": {"name": "r²SCAN", "program": "dft", "known_error": "In our tests on 21 metals, its reflectance near 633 nm missed the measured one by 4 percentage points in the median, but by 19 to 28 in copper, TiN and AuAl₂, and in an earlier test by 38 in VN."}, "notes": ["The spectrum is that of independent particles, without local fields or spin–orbit coupling. The free electrons' damping isn't calculated, but taken as 0.1 eV. The transitions between bands are smeared by 0.1 eV, and their lifetimes, which would smooth peaks and dips, are left out.", "A reflectance is a flat surface's at normal incidence, and the colour is that of its mirror reflection in daylight. They and ε are means over polarisations. The film is free-standing and has that mean ε, and the sunlight is AM1.5G. The sphere is far smaller than the wavelength, and a value for a range is a mean over photon energy.", "The lowest plasmon is taken as the first energy at which ε₁ rises through zero with an ε₂ under 2, or under 5 if that zero is sharp. The strongest peak of energy loss can lie far higher. Over 8 eV ε₁ often grazes zero, so the plasmon can be many eV wide, and another zero could have counted. Its energy hasn't been tested against measurement."], "structure": {"cell": {"a": 6.597, "c": 5.414}, "sites": [["Zr", "8m", 0.1606, 0.3387, 0], ["Rh", "2a", 0, 0, 0.25], ["Si", "2c", 0.5, 0.5, 0.25]], "relaxed_in": "r²SCAN", "starting_structure": "a calculated one, made by putting other elements into a structure from the Materials Project or the Crystallography Open Database and relaxing it with the learned potential PET-OMat"}, "values": {"unscreened_plasma_energy_of_free_electrons_eV": 2.65, "least_unscreened_plasma_energy_over_polarisations_eV": 2.25, "polarisation_of_plasmon_and_onset": "along c", "lowest_plasmon_eV": 15.78, "interband_onset_eV": null, "reflectance_percent": {"450 nm": 47, "550 nm": 57, "633 nm": 58, "650 nm": 59}, "permittivity_at_633_nm": {"ε1": -3.6, "ε2": 22}, "interband_ε2": {"0.5 eV": 89, "0.75 eV": 61, "1 eV": 44, "1.25 eV": 35, "1.5 eV": 31, "2 eV": 22, "3 eV": 15, "5 eV": 8.9}, "plasmonic_quality_−ε1/ε2_at_633_nm": 0.16, "colour_CIELAB": {"L*": 80, "a*": -1, "b*": 8, "C*": 8}, "sunlight_absorbed_by_an_opaque_piece_percent": 40, "daylight_through_a_10_nm_film_percent": 23, "width_of_hyperbolic_range_eV": 0.0, "absorption_of_a_small_sphere_in_water_um2_per_um3": {"400 to 700 nm": 15, "700 to 1350 nm": 4.4}, "mean_interband_ε2_from_800_to_2500_nm": 48}, "ground_state": {"method": "r²SCAN", "program": "dft", "energy_above_hull_meV_per_atom": 43, "magnetic_order": "none"}, "notes_on_the_results": {"notes": ["The free electrons' plasma energy is 2.65 eV (2.2 across c and 3.3 along c). The plasmon is given for light polarised along c, where the crystal conducts best. That polarisation's ε₁ first rises through zero at 1.04 eV, but with an ε₂ of 44 that is too damped to count as a plasmon. The lowest zero that is sharp, or has little loss, is the plasmon at 15.78 eV.", "For light polarised along c, the ε₂ of the transitions between bands is already over 1 at 0.3 eV, the lowest energy that is looked at, so no onset is given. A clear window, in which it stays under 1 just above the plasmon, is looked for only where the plasmon lies under 5 eV.", "At 633 nm, depending on the polarisation, it reflects 57% across c and 62% along c, a contrast of 5 points.", "The absorption of a small sphere of it in water has no strong, clear peak between 0.5 and 5 eV, but rises to 59 μm² per μm³ by 5 eV. The sphere's plasmon needs ε₁ near −3.5 and a small ε₂.", "From 2.52 eV to 3.10 eV, ε₁ is negative for one polarisation and positive for another, and that is the widest of several such stretches. But to count as hyperbolic it has to be larger in size than ε₂ in both, and no such range is 0.05 eV wide. Within that stretch it comes nearest at 2.83 eV, where ε is 3.3 + 15i across c and −2.7 + 12i along c.", "The remaining notes are on the crystal's structure and ground state.", "Another structure of this formula, one from Alexandria in space group I422, lies 16 meV per atom below the crystal."]}, "run_times": {"this_property": ["r²SCAN single point with independent-particle optics (12 atoms, 250 k-points, 188 bands, k·p interpolation between the k-points): 1.9 min on 4 vCPUs (AMD EPYC)."]}}